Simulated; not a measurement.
{"formula": "Zr3Nb2Ga3", "space_group": "P6_3/mcm", "property": "orbital make-up of the electronic states", "method": {"name": "r²SCAN, with Löwdin's projections of the states", "program": "our DFT code", "known_error": "In our tests on 61 crystals, our DFT code and VASP agreed within 0.05 eV on a centre and 1 point on a share nine times in ten, but another choice of orbitals often changes a share by 10 to 60% of itself, and typically moves a centre by 0.1 eV, or by 0.3 for an early metal's d and 0.7 for a metal's p."}, "notes": ["Our DFT code projects the states on free atoms' orbitals, made orthogonal by Löwdin's method, and our own script averages over energy, so counts and shares are approximate.", "A shell's centre is the mean energy of the middle 80% of its filled states, over all its element's atoms, and its marks are the means around their 10% and 90% points. Its count includes its share of the bonds, so a formally empty shell has one too.", "Energies are from the Fermi level, and states are counted down to −17 eV. A shell may have gaps between its marks, so its centre is a mean and needn't be a level. Weight in a distant band can pull a mark far out, and the centre too.", "Densities of states are of both spins, and are converged to about 5%, except beside narrow peaks and in dips. Those at the Fermi level are averaged over about 0.1 eV, so beside a steep edge they take in its tail.", "The rest of the states lies in shells that aren't named, such as most elements' outer s, or in no orbital, as between the atoms. Most metals' empty p shells aren't projected on, so their neighbours' counts and shares take in part of that weight."], "values": {"filled_shells": {"Zr 4d": {"electrons_per_atom": 3.0, "centre_eV": -1.36, "lower_mark_eV": -4.5, "upper_mark_eV": -0.4}, "Nb 4d": {"electrons_per_atom": 4.2, "centre_eV": -1.67, "lower_mark_eV": -4.6, "upper_mark_eV": -0.4}, "Ga 4s": {"electrons_per_atom": 1.1, "centre_eV": -6.45, "lower_mark_eV": -7.8, "upper_mark_eV": -3.4}, "Ga 4p": {"electrons_per_atom": 2.4, "centre_eV": -1.99, "lower_mark_eV": -4.6, "upper_mark_eV": -0.5}}, "states_at_the_fermi_level_per_eV_per_atom": 0.45, "mean_states_per_eV_per_atom_in_ranges_from_the_fermi_level": {"−1.5 to 0 eV": 1.16, "−0.3 to 0 eV": 0.66, "0 to 0.3 eV": 0.42, "0 to 1.5 eV": 0.55}, "shares_at_the_fermi_level_percent": {"Zr 4d": 36, "Nb 4d": 36, "Ga 4p": 22, "Ga 4s": 1, "the rest": 4}, "states_at_the_fermi_level_per_eV_per_atom_of_its_element": {"Zr 4d": 0.44, "Nb 4d": 0.65, "Ga 4s": 0.012, "Ga 4p": 0.27}}, "structure": {"cell": {"a": 7.985, "c": 5.47}, "sites": [["Zr", "6g", 0.249, 0, 0.25], ["Nb", "4d", "1/3", "2/3", 0], ["Ga", "6g", 0.6036, 0, 0.25]], "relaxed_in": "r²SCAN", "starting_structure": "a calculated one, made by putting other elements into a structure from the Materials Project or the Crystallography Open Database and relaxing it with the learned potential PET-OMat"}, "ground_state": {"method": "r²SCAN", "program": "our DFT code", "energy_above_hull_meV_per_atom": 0, "magnetic_order": "none"}, "notes_on_the_results": {"notes": ["Within 1.5 eV of the Fermi level the density of states, per eV and atom and averaged over about 0.1 eV, is highest (1.65) at −0.85 eV. It stays above half of that from −1.73 to −0.23 eV, which reaches beyond those 1.5 eV. Within 1.5 eV of the Fermi level it is lowest (0.39) at +1.45 eV."]}, "run_times": {"this_property": ["Our DFT code, r²SCAN single point with density of states (16 atoms, 175 k-points, 1,200-point k-mesh for the density of states): 29 s on 16 vCPUs (AMD EPYC)."]}}